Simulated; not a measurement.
{"material": "amorphous Hf₅₁Ta₄₉ oxide", "family": "amorphous high-κ oxides", "design": {"base": "Hf", "second": "Ta", "second_percent": 49, "third": null, "third_percent": 0, "fourth": null, "fourth_percent": 0, "nitrogen": 0}, "nominal_atomic_percent": {"Hf": 15.72, "O": 69.18, "Ta": 15.1}, "method": "One cell of this glass, which learned potentials quenched from the melt and DFT then relaxed. One cell's values scatter about the glass's. Springs kept the hot anions from pairing. So fast a quench leaves more disorder than a real glass has, and the composition may really crystallise or unmix. VASP then calculated the cells in r²SCAN+rVV10 at one k-point, without spin. A cell counts as relaxed if no force is over 0.15 eV/Å. A learned potential proposes how the ions follow a strain or a field, and directions in which it slides are pinned. That can leave one cell's modulus a fifth too high. The moduli are Voigt's averages, an upper bound. Neighbours are counted within 1.32 times the cation's usual distance to its three nearest anions, and their means are over the cations. The mean bond length averages each kind of bond's median. The formation energy is from the elements' crystals and molecules, whose runs had their own cutoff and k-meshes, with no correction. The electrons' responses are plain r²SCAN's. The spectrum is of independent electrons on a finer mesh, with the empty bands raised by HSE06's shift. Tauc's line is fitted where α is 30,000 to 200,000 per cm, and no gap is given where it ends well below the cells' lowest transitions. The index is at 633 nm, from ε∞ in a finite field, with that spectrum's dispersion.", "check_against_measurements": {"summary": "Against measurements on dense films and bulk glasses of oxides and oxynitrides, this method's mean error, and its root-mean-square error in a change, were: density 1% low and 5% (45 cases); Young's modulus 18% low and 21% (29 cases); index 1% high and 3% (34 cases); dielectric constant κ 3% low and 37% (76 cases); Tauc gap 13% low and 23% (31 cases, and 1 with no value). Over amorphous materials of all sorts, they were 1% high and 2% for 50 bond lengths, and 1% high and 13% for 53 coordination numbers. No formation energy or thermal conductivity was compared.", "properties": {"density": {"bar": "met", "least_change_taken_as_resolved": "12%"}, "Young's modulus": {"bar": "missed, with an error in a change of 21% (23% among films), against a bar of 11% and 64% for predicting no change", "least_change_taken_as_resolved": "26%"}, "refractive index": {"bar": "missed, with an error in a change of 4.1% among films, against a bar of 3.5% and 19% for predicting no change", "least_change_taken_as_resolved": "7%"}, "dielectric constant κ": {"bar": "missed, with an error in a change of 37% (45% among films), against a bar of 15% and 90% for predicting no change", "least_change_taken_as_resolved": "57%"}, "Tauc gap": {"bar": "missed, with an error in a change of 23%, against a bar of 9% and 39% for predicting no change", "least_change_taken_as_resolved": "26%"}, "mean bond length": {"bar": "missed, with an error in a change of 2.7% among films, against a bar of 2% and 22% for predicting no change", "least_change_taken_as_resolved": "4%"}, "mean coordination number": {"bar": "missed, with an error in a change of 13% (15% among films), against a bar of 10% and 69% for predicting no change", "least_change_taken_as_resolved": "17%"}}}, "atoms_in_the_cell": {"Hf": 16, "O": 72, "Ta": 16}, "density_g_per_cm3": 8.271, "youngs_modulus_gpa": 105.526, "mean_coordination": 6.062, "mean_bond_length_angstrom": 2.036, "formation_energy_ev_per_atom": -3.346, "bulk_modulus_gpa": 98.042, "shear_modulus_gpa": 39.954, "failures": [], "structure_from_the_learned_potential": {"cubic_cell_side_angstrom": 11.197, "positions_angstrom": {"Hf": [[3.308, 10.333, 6.564], [7.879, 2.7, 4.882], [2.573, 0.551, 9.201], [2.232, 2.623, 0.467], [5.018, 3.281, 9.908], [10.796, 11.006, 10.885], [5.362, 4.728, 6.212], [7.577, 8.475, 2.191], [8.2, 10.112, 5.618], [10.93, 3.816, 6.399], [8.973, 9.237, 8.817], [8.632, 6.111, 5.531], [8.603, 1.549, 8.662], [10.202, 7.235, 11.149], [6.555, 7.312, 10.372], [3.693, 8.108, 8.953]], "O": [[6.791, 9.085, 0.416], [2.214, 6.913, 8.603], [8.097, 4.504, 2.036], [6.554, 6.643, 1.261], [4.968, 6.722, 5.894], [3.123, 7.128, 1.58], [4.449, 5.022, 10.874], [4.358, 0.605, 8.042], [4.591, 8.205, 10.754], [1.441, 0.895, 10.916], [4.375, 2.008, 3.089], [10.783, 8.384, 7.816], [6.396, 8.838, 5.361], [3.272, 9.741, 1.611], [2.571, 4.341, 1.657], [4.108, 10.878, 10.515], [8.282, 8.414, 6.899], [9.48, 0.555, 1.096], [10.27, 9.956, 5.514], [10.142, 2.936, 8.125], [9.916, 7.464, 4.737], [8.885, 11.089, 9.808], [0.899, 3.674, 10.582], [1.353, 9.873, 6.05], [5.797, 2.569, 5.556], [10.859, 0.239, 3.455], [6.853, 4.662, 4.653], [9.828, 5.092, 0.035], [9.258, 7.697, 1.585], [8.526, 7.502, 9.946], [10.411, 9.119, 10.304], [7.493, 6.998, 3.776], [9.31, 11.053, 7.392], [1.214, 7.103, 5.964], [7.147, 6.086, 6.88], [5.412, 4.174, 2.156], [3.683, 3.929, 5.407], [0.669, 3.756, 4.65], [0.812, 4.59, 7.954], [10.798, 6.161, 9.394], [7.801, 2.272, 6.91], [4.245, 2.344, 0.547], [1.046, 8.401, 3.377], [0.269, 0.157, 8.826], [2.002, 0.743, 7.185], [9.162, 2.915, 10.255], [6.854, 8.856, 8.848], [6.777, 10.982, 6.868], [2.631, 9.766, 8.554], [9.179, 4.159, 5.373], [6.681, 2.824, 0.203], [4.457, 0.541, 5.603], [5.557, 8.871, 2.737], [3.181, 2.506, 9.601], [7.265, 1.977, 2.934], [4.811, 6.267, 3.304], [6.564, 1.773, 9.028], [5.387, 6.865, 8.663], [10.984, 1.645, 5.952], [4.616, 8.912, 7.317], [0.915, 7.4, 0.453], [5.203, 3.765, 7.932], [8.313, 9.993, 3.345], [1.05, 2.26, 2.061], [5.848, 0.191, 1.407], [3.557, 9.066, 4.834], [10.197, 5.788, 6.795], [2.104, 1.414, 4.515], [7.133, 5.205, 10.238], [0.607, 9.98, 1.095], [9.662, 2.428, 3.496], [8.326, 0.748, 4.861]], "Ta": [[3.947, 5.479, 1.469], [8.132, 4.159, 0.148], [5.885, 1.345, 7.201], [9.133, 0.586, 2.92], [0.259, 8.443, 5.056], [1.723, 8.596, 1.638], [3.791, 2.137, 4.796], [5.769, 2.008, 1.747], [0.427, 2.093, 3.769], [4.871, 9.889, 0.635], [0.519, 6.765, 7.758], [10.755, 4.217, 9.545], [0.12, 0.032, 6.876], [6.664, 5.488, 2.833], [6.348, 7.892, 7.207], [4.954, 8.027, 4.32]]}}, "structure_relaxed_by_dft": {"cubic_cell_side_angstrom": 11.149, "positions_angstrom": {"Hf": [[3.245, 10.291, 6.48], [7.87, 2.696, 4.87], [2.472, 0.613, 9.048], [2.219, 2.591, 0.447], [4.995, 3.271, 9.864], [10.752, 10.991, 10.851], [5.314, 4.699, 6.178], [7.66, 8.348, 2.199], [8.125, 10.058, 5.577], [10.905, 3.875, 6.362], [8.951, 9.202, 8.757], [8.597, 6.141, 5.637], [8.573, 1.557, 8.624], [10.258, 7.271, 11.086], [6.585, 7.204, 10.319], [3.748, 8.405, 9.129]], "O": [[6.868, 8.974, 0.431], [2.285, 7.144, 8.68], [8.105, 4.347, 2.057], [6.77, 6.512, 1.235], [4.879, 6.706, 5.847], [2.987, 7.041, 1.839], [4.389, 4.96, 10.863], [4.313, 0.643, 8.053], [4.668, 7.884, 10.957], [1.473, 0.843, 10.856], [4.369, 1.929, 3.045], [10.794, 8.371, 7.677], [6.318, 8.807, 5.325], [3.284, 9.699, 1.668], [2.602, 4.226, 1.725], [4.066, 10.258, 10.302], [8.212, 8.324, 6.85], [9.415, 0.562, 1.088], [10.174, 9.921, 5.496], [10.099, 2.994, 8.075], [9.837, 7.425, 4.732], [8.841, 11.04, 9.761], [0.875, 3.64, 10.536], [1.313, 9.908, 5.926], [5.754, 2.561, 5.519], [10.772, 0.26, 3.464], [6.813, 4.614, 4.661], [9.758, 5.143, 0.001], [9.394, 7.703, 1.632], [8.569, 7.469, 9.897], [10.433, 9.121, 10.186], [7.445, 6.942, 3.789], [9.24, 11.014, 7.352], [1.272, 7.02, 5.939], [7.013, 6.041, 6.898], [5.396, 4.119, 2.121], [3.642, 3.938, 5.328], [0.666, 3.781, 4.597], [0.88, 4.642, 7.908], [10.887, 6.192, 9.392], [7.759, 2.283, 6.882], [4.227, 2.223, 0.475], [0.957, 8.396, 3.413], [0.221, 0.298, 8.748], [1.964, 0.831, 7.06], [9.132, 2.926, 10.22], [6.836, 8.809, 8.837], [6.732, 10.93, 6.868], [2.475, 9.812, 8.37], [9.144, 4.19, 5.37], [6.643, 2.829, 0.187], [4.423, 0.565, 5.603], [5.559, 8.768, 2.648], [3.121, 2.535, 9.549], [7.218, 1.873, 2.915], [4.868, 6.191, 3.248], [6.548, 1.767, 9.0], [5.281, 6.926, 8.676], [10.872, 1.701, 5.891], [4.581, 8.964, 7.335], [1.041, 7.496, 0.348], [5.153, 3.697, 7.875], [8.237, 9.933, 3.354], [0.927, 2.256, 1.973], [5.819, 0.144, 1.244], [3.535, 9.028, 4.776], [10.142, 5.805, 6.864], [2.068, 1.411, 4.416], [7.066, 5.135, 10.092], [0.554, 9.977, 1.145], [9.57, 2.438, 3.489], [8.279, 0.738, 4.865]], "Ta": [[3.905, 5.448, 1.505], [8.097, 4.165, 0.136], [5.838, 1.353, 7.17], [9.034, 0.576, 2.909], [0.231, 8.386, 5.112], [1.708, 8.614, 1.699], [3.749, 2.137, 4.748], [5.738, 1.951, 1.695], [0.381, 2.116, 3.716], [4.939, 9.646, 0.722], [0.682, 6.784, 7.773], [10.717, 4.254, 9.496], [0.065, 0.08, 6.789], [6.697, 5.381, 2.841], [6.247, 7.866, 7.205], [4.922, 7.961, 4.278]]}}, "run_times": ["melt and quench on the learned potential PET-MAD-S 1.6, 4 runs (104 atoms): 3,476 to 7,480 s each on 4 vCPUs (AMD EPYC, Intel Xeon).", "r²SCAN+rVV10 relaxation in VASP, 6 runs (97 to 104 atoms): 465 to 3,005 s each on 16 vCPUs (AMD EPYC, Intel Xeon).", "r²SCAN response to a field in VASP, 4 runs (97 to 104 atoms): 1,096 to 2,195 s each on 16 vCPUs (AMD EPYC, Intel Xeon).", "r²SCAN+rVV10 force constants in VASP, 4 runs (97 to 104 atoms): 610 to 1,033 s each on 16 vCPUs (AMD EPYC, Intel Xeon).", "r²SCAN+rVV10 elastic constants in VASP, 6 runs (97 to 104 atoms): 744 to 1,402 s each on 16 vCPUs (AMD EPYC, Intel Xeon).", "HSE06 levels in VASP, 4 runs (97 to 104 atoms): 183 to 385 s each on 16 vCPUs (AMD EPYC, Intel Xeon).", "r²SCAN optical spectrum in VASP, 4 runs (97 to 104 atoms): 571 to 793 s each on 16 vCPUs (AMD EPYC, Intel Xeon).", "melt and quench on the learned potential PET-MAD-S 1.6 (with VASP's single points, to correct its pressure), 2 runs (97 atoms): 3,775 to 5,157 s each on 4 vCPUs (AMD EPYC, Intel Xeon)."]}